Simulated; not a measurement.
{"formula": "Ni2FeTe3", "space_group": "P2_1/m", "property": "one free layer's structure and bands, and the energy to peel it off the crystal", "method": {"name": "r²SCAN+rVV10", "program": "dft", "known_error": "Layers with moments or a Hubbard U are all but untested against measurement, and in our tests of r²SCAN+rVV10 on others its exfoliation energies lay within the wide scatter of measurements for three crystals and 35% under the one measurement for a fourth, and of gapless layers only graphene has been compared, whose work function it put 0.3 eV too low."}, "notes": ["The layer's values leave out spin–orbit coupling.", "The free layer keeps the order of spins that it has within the crystal, and no other was tried.", "r²SCAN can give a metal moments that the real one lacks, so the layer's may be false, and so may the bands that it has with them.", "The shortest contact between the crystal's layers is Te–Te.", "The layer was relaxed with about 14 Å of vacuum between its images, keeping its symmetry, and wasn't tested for distortions or unstable vibrations. Its cell is converged to about 0.3% by its stress, with any steps made between relaxations in fixed cells.", "The space group and the ground state are the bulk crystal's, as are the sizes of the errors in the later notes, though their warnings about the method hold for the layer too.", "The remaining notes are on the crystal's structure and ground state.", "r²SCAN+rVV10 can give a metal moments that are too large, or that the real one lacks, and can choose the wrong order."], "structure": {"free_layer": {"layer_group_in_its_standard_setting": "p2_1/m11", "cell": {"a": 3.622, "b": 10.257, "gamma": 90.0}, "columns": ["element", "x", "y", "height_Å", "moment_within_its_sphere_μB"], "atoms": [["Ni", 0.75, 0.9602, -0.742, -0.2], ["Ni", 0.75, 0.5977, -0.045, 0.16], ["Ni", 0.25, 0.4023, 0.045, 0.16], ["Ni", 0.25, 0.0398, 0.742, -0.2], ["Fe", 0.75, 0.2091, -0.024, 3.06], ["Fe", 0.25, 0.7909, 0.024, 3.06], ["Te", 0.75, 0.751, -1.962, -0.01], ["Te", 0.25, 0.0888, -1.808, -0.06], ["Te", 0.75, 0.4094, -1.673, -0.01], ["Te", 0.25, 0.5906, 1.673, -0.01], ["Te", 0.75, 0.9112, 1.808, -0.06], ["Te", 0.25, 0.249, 1.962, -0.01]], "relaxed_in": "r²SCAN+rVV10"}, "bulk_crystal": {"cell": {"a": 7.379, "b": 3.683, "c": 9.783, "beta": 106.97}, "sites": [["Ni", "2e", 0.0409, 0.25, 0.4277], ["Ni", "2e", 0.604, 0.25, 0.0934], ["Fe", "2e", 0.2071, 0.25, 0.7068], ["Te", "2e", 0.5729, 0.25, 0.8308], ["Te", "2e", 0.7264, 0.25, 0.4929], ["Te", "2e", 0.9553, 0.25, 0.1641]], "relaxed_in": "r²SCAN+rVV10", "starting_structure": "a calculated one from the Alexandria database"}}, "values": {"exfoliation_energy_meV_per_Å2": 26.1, "exfoliation_energy_meV_per_atom": 83, "layer_band_gap_eV": 0.0, "layer_states_at_fermi_level_per_eV_per_atom": 0.41, "layer_work_function_eV": 4.68, "layer_magnetic_order": "ferromagnetic", "layer_net_moment_μB_per_formula_unit": 2.85, "layer_thickness_between_outermost_nuclei_Å": 3.92, "layer_strain_when_freed_percent": {"least": -1.7, "greatest": -1.3}, "layer_spacing_in_the_crystal_Å": 6.64, "shortest_contact_between_layers_Å": 3.79}, "ground_state": {"method": "r²SCAN+rVV10", "program": "dft", "energy_above_hull_meV_per_atom": 54, "magnetic_order": "ferromagnetic"}, "run_times": {"this_property": ["r²SCAN+rVV10 single point, 12 runs (12 atoms, spin-polarised): from 30 s (90 k-points, cell with vacuum) to 3.4 min (900 k-points) on 16 vCPUs, summing to 21 min.", "r²SCAN+rVV10 relaxation in a fixed cell, 5 runs (12 atoms, 90 k-points, spin-polarised, cell with vacuum): from 37 s (3 steps) to 55 s (5 steps) on 16 vCPUs (Intel Xeon), summing to 3.8 min.", "r²SCAN+rVV10 single point with band energies (12 atoms, 90 k-points, bands at 132 k-points, spin-polarised, cell with vacuum): 88 s on 16 vCPUs (Intel Xeon).", "Together these used 6.9 vCPU-hours."]}}